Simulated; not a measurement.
{"formula": "GeSi", "space_group": "F-43m", "property": "point defect", "of": {"defect": "La on Ge's site"}, "method": {"name": "HSE06 supercell at one k-point, with the atoms relaxed from where r²SCAN left them after a search in PBEsol, and corrected for its size, with r²SCAN's changes of energy in a larger supercell of 256 atoms", "program": "VASP 6.6.1, with our DFT code for the band gap and the permittivities, our DFT code for the step to the valence-band top, and pydefect 0.10.1 for the correction", "known_error": "This sort of defect wasn't checked systematically, but donors' levels deeper than 0.1 eV were 0.3 eV from measured ones on average, and anion vacancies' 0.5 eV; those tests had no larger supercell and no relaxation in the hybrid. This method failed a later check on impurities of many sorts, though it would have passed without the cases in Ge. It missed 11 of 52 measured levels, and we allowed at most a fifth. With each missed one put at a band edge, it was off by 17% of the gap on average, and a guess of mid-gap by 24%. That leaves out 54 more, which it hadn't settled or hadn't been run for. Of the 33 in hosts other than Ge it missed 2, and was off by 9%, against that guess's 24%. Any check of this hybrid's levels against measurement, here or in the notes, used r²SCAN's step from the supercell's highest filled level to the valence-band top. None was repeated with the hybrid's own step, which is used here. That step is calculated in our DFT code, and is taken to be the same in VASP. None of our checks against measurement used the larger supercell that is used here, or its k-point."}, "notes": ["Where La has a partly filled d or f shell, its levels are less sure, since its starting structures and spins come from semilocal functionals, and a hybrid too can misplace such a shell."], "caution": "Some of these results are doubtful; see the notes after them.", "values": {"host_band_gap_eV": 1.1, "stable_charges": [1, 0, -1], "transition_levels": [{"charges": "+1/0", "above_valence_band_eV": 0.3, "below_conduction_band_eV": 0.79}, {"charges": "0/-1", "above_valence_band_eV": 0.4, "below_conduction_band_eV": 0.7}]}, "structure": {"cell": {"a": 5.545}, "sites": [["Ge", "4a", 0, 0, 0], ["Si", "4c", 0.25, 0.25, 0.25]], "relaxed_in": "r²SCAN", "starting_structure": "a calculated one from the Materials Project"}, "ground_state": {"method": "r²SCAN", "program": "our DFT code", "energy_above_hull_meV_per_atom": 13, "magnetic_order": "none"}, "notes_on_the_results": {"notes": ["Charges from +1 to −2 were calculated, in a supercell of 54 atoms whose images lie 11.8 Å apart. There, at one mean-value k-point, away from Γ, VASP relaxed 14 defect structures with PBEsol, and then, with r²SCAN, the best at each charge that the defect held. A relaxation stops, often at its first step in the second functional, once it is predicted to gain under 4 meV more in the first or 8 meV in the second, and that gain is counted. One that runs out of steps may have up to 50 meV left. The size correction (after Kumagai and Oba) uses a static permittivity of 13.0.", "VASP then relaxed the perfect cell and four of the defect's structures in HSE06, on the same lattice. The perfect cell's atoms hardly moved. The valence-band top is the perfect cell's highest level, moved by HSE06's own step from its k-point to the true top, and the gap of 1.1 eV is HSE06's by our DFT code. The step from the perfect cell's highest filled level to the valence-band top is 0.26 eV, by two HSE06 runs in our DFT code on r²SCAN's structures: the perfect supercell at its one k-point, and the crystal's own cell on a k-mesh. Having only one k-point shifts that level, usually downwards through the exact exchange, and counting the step from it cancels that error.", "With r²SCAN, VASP also relaxed the states that come within 1 eV of being stable in a larger supercell, of 256 atoms whose images lie 19.2 Å apart, and corrected them likewise. That changed their energies by +0.99 eV at +1, +0.77 eV at 0, +0.45 eV at −1 and +0.27 eV at −2. That cell is body-centred cubic, and its one k-point, the zone's corner P, at (¼, ¼, ¼), keeps the whole symmetry of a tetrahedral site. The first cell's k-point doesn't, and so it splits degenerate levels, and can lower a defect's energy and distort it falsely. So a distortion that is described here may be partly or wholly false. HSE06 wasn't run in that cell, and its energies at those charges are given the same changes. A still larger cell might move a level by up to as much again, either way.", "The structure changes from the first supercell to the larger, by about 0.3 Å at a charge of +1. So that change of energy includes a change of form, which the hybrid may not share, and the levels beside such a charge are less sure.", "As the Fermi level rises through the gap, the defect's charge goes from +1 to 0, then −1. (+1/0) lies 0.30 eV above the valence-band top and 0.79 eV below the conduction-band bottom. (0/−1) lies 0.40 eV above the valence-band top and 0.70 eV below the conduction-band bottom.", "At a charge of −1, it has 4 Si at 2.79 to 2.98 Å and 2 Ge at 3.09 to 3.22 Å, where Ge had 4 Si at 2.40 Å, and lies 1.2 Å off the site, and one Si atom has moved 1.6 Å away from the defect's site. At a charge of 0, with one unpaired electron and 60% of the atoms' spin on two Si, two Ge and one La, it has 4 Si at 2.79 to 2.98 Å and 2 Ge at 3.20 Å, where Ge had 4 Si at 2.40 Å, and lies 1.2 Å off the site, and one Si atom has moved 1.4 Å away from the defect's site. At a charge of +1, it has 4 Si at 2.78 to 3.00 Å and 4 Ge at 3.22 to 3.39 Å, where Ge had 4 Si at 2.40 Å, and lies 1.2 Å off the site, and one Si atom has moved 1.2 Å away from the defect's site.", "The defect's own relaxation in HSE06 gained 0.01 eV at +1, 0.01 eV at 0, 0.01 eV at −1 and 0.02 eV at −2.", "No figures are given for its capture of an electron at a charge of 0, since the atoms' relaxation between the two charges was calculated only in the first supercell, whose k-point can distort them falsely.", "At a charge of +1 and 0 the larger supercell changed the energy by far more than is usual, which may come from the first cell's k-point or from a change of structure, so the energies and levels there are less sure. Only the nearest neighbours are listed, so longer bonds may be left out.", "The charge 0 is stable by only 0.05 eV, which is within this method's error, so it may not be stable at all.", "Another form of this crystal is 5 meV per atom lower, so this one may be unstable to a distortion that this supercell can't hold.", "The remaining notes are on the crystal's structure and ground state.", "At its size, the gap in r²SCAN is typically 20 to 40% too narrow, by our tests, and can be under half the real one."]}, "run_times": {"this_property": ["Our DFT code, r²SCAN single point (2 atoms, 6×6×6 k-mesh): 2 s on 4 vCPUs (AMD EPYC 9R05).", "Our DFT code, HSE06 single point with band energies (2 atoms, 7×7×7 k-mesh, bands at 3 k-points): 6 s on 16 vCPUs (AMD EPYC).", "Our DFT code, r²SCAN single point with band energies (2 atoms, 432 k-points, bands at 4 k-points): 3 s on 4 vCPUs (Intel Xeon 6975P-C).", "Our DFT code, r²SCAN DFPT Γ-point phonons, permittivity and Born charges with their ground state (2 atoms, 7×7×7 k-mesh, 10×10×10 k-mesh for the density and further k-points of its own for the field's response): 12 s on 4 vCPUs (Intel Xeon 6975P-C).", "pydefect, finite-size charge corrections, 21 runs: 2 to 3 s each on 4 vCPUs, summing to 49 s.", "Our DFT code, HSE06 single point of the perfect supercell for the step to the valence-band top (54 atoms, 1 k-point): 18 s on 16 vCPUs (Intel Xeon).", "Our DFT code, HSE06 single point with band edges for the step to the valence-band top (2 atoms, 576 k-points): 9 s on 16 vCPUs (Intel Xeon).", "Its runs, timed or not, include those on the perfect crystal, and the semilocal search for the defect's structures."]}}